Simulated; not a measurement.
{"series": "Ions by the loss of NCO from AlClₙ(NCO), in the gas", "what_changes": "the number of Cl ligands, n", "about": "These values are gathered from the members' own records, and the series may have further members that aren't given here. A pair of members is compared in the methods that have both. The methods disagree on it if two put it in opposite orders, each by more than any stated margin, and it's otherwise too close to tell if one is within that margin. Signs are counted likewise. A percentage is null where the mean size is within the margin. Agreement between methods doesn't show that they're right.", "quantities": [{"quantity": "the threshold at 0 K of dissociative attachment, with the electron on what is lost, in eV", "methods_and_checks": ["A threshold is the least energy that an electron has to bring for the parts at rest, with no barrier or resonance calculated, and a negative one means that the step gives out energy. Single points in PySCF, in a triple-zeta basis with diffuse functions (quadruple zeta for CCSD(T)), on ωB97X-D3(BJ) structures, with a shared spin–orbit shift and, unless the value is vertical, zero-point energy. A member may never have been made. Each ion has the lowest form that any start reached. Other isomers weren't searched for, and may lie lower. Thresholds of attachment aren't checked against measurements."], "members": [{"member": "e⁻ + Al(NCO) → Al + NCO⁻", "ωB97M-V": 1.86, "PBE0-D3(BJ)": 1.77, "r²SCAN-D4": 1.79, "B2GP-PLYP-D3(BJ)": 1.79, "CCSD(T)": 1.71}, {"member": "e⁻ + AlCl(NCO) → AlCl + NCO⁻", "ωB97M-V": -0.54, "PBE0-D3(BJ)": -0.16, "r²SCAN-D4": 0.04, "B2GP-PLYP-D3(BJ)": -0.3, "CCSD(T)": -0.45}, {"member": "e⁻ + AlCl2(NCO) → AlCl2 + NCO⁻", "ωB97M-V": 1.72, "PBE0-D3(BJ)": 1.61, "r²SCAN-D4": 1.64, "B2GP-PLYP-D3(BJ)": 1.67, "CCSD(T)": 1.64}], "agreement": {"margin": 0.05, "all methods": {"on_each_member's_sign": {"agree": 2, "disagree": 0, "too_close_to_tell": 1}, "on_each_pair's_order": {"agree": 3, "disagree": 0}}, "PBE0-D3(BJ) against ωB97M-V": {"on_each_member's_sign": {"agree": 3, "disagree": 0}, "on_each_pair's_order": {"agree": 3, "disagree": 0}, "mean_difference": 0.06, "mean_absolute_difference_as_percent_of_the_mean_size": 14.1, "mean_absolute_difference_in_changes_between_members_as_percent_of_their_mean_size": 20.4}, "r²SCAN-D4 against ωB97M-V": {"on_each_member's_sign": {"agree": 2, "disagree": 0, "too_close_to_tell": 1}, "on_each_pair's_order": {"agree": 3, "disagree": 0}, "mean_difference": 0.143, "mean_absolute_difference_as_percent_of_the_mean_size": 17.7, "mean_absolute_difference_in_changes_between_members_as_percent_of_their_mean_size": 27.5}, "B2GP-PLYP-D3(BJ) against ωB97M-V": {"on_each_member's_sign": {"agree": 3, "disagree": 0}, "on_each_pair's_order": {"agree": 3, "disagree": 0}, "mean_difference": 0.04, "mean_absolute_difference_as_percent_of_the_mean_size": 8.7, "mean_absolute_difference_in_changes_between_members_as_percent_of_their_mean_size": 12.9}, "CCSD(T) against ωB97M-V": {"on_each_member's_sign": {"agree": 3, "disagree": 0}, "on_each_pair's_order": {"agree": 3, "disagree": 0}, "mean_difference": -0.0467, "mean_absolute_difference_as_percent_of_the_mean_size": 7.8, "mean_absolute_difference_in_changes_between_members_as_percent_of_their_mean_size": 10.0}}}, {"quantity": "the threshold at 0 K of dissociative ionisation, in eV", "methods_and_checks": ["A threshold is the least energy that an electron has to bring for the parts at rest, with no barrier or resonance calculated, and a negative one means that the step gives out energy. Single points in PySCF, in a triple-zeta basis with diffuse functions (quadruple zeta for CCSD(T)), on ωB97X-D3(BJ) structures, with a shared spin–orbit shift and, unless the value is vertical, zero-point energy. A member may never have been made. Each ion has the lowest form that any start reached. Other isomers weren't searched for, and may lie lower. The check that follows covers only the members that are marked as within it. On 16 measured thresholds of dissociative ionisation (of halomethanes, three hydrides and three carbonyls), ωB97M-V is off by a mean of 0.25 eV (2.1%), which passes the limit of 3% that was set beforehand, as do its trends."], "members": [{"member": "e⁻ + Al(NCO) → Al⁺ + NCO + 2 e⁻", "ωB97M-V": 11.0, "PBE0-D3(BJ)": 11.27, "r²SCAN-D4": 11.3, "B2GP-PLYP-D3(BJ)": 11.26, "CCSD(T)": 11.26}, {"member": "e⁻ + AlCl(NCO) → AlCl⁺ + NCO + 2 e⁻", "ωB97M-V": 12.23, "PBE0-D3(BJ)": 12.38, "r²SCAN-D4": 12.37, "B2GP-PLYP-D3(BJ)": 12.43, "CCSD(T)": 12.38}, {"member": "e⁻ + AlCl2(NCO) → AlCl2⁺ + NCO + 2 e⁻", "ωB97M-V": 12.94, "PBE0-D3(BJ)": 12.97, "r²SCAN-D4": 12.95, "B2GP-PLYP-D3(BJ)": 13.08, "CCSD(T)": 13.04}], "agreement": {"margin": 0.05, "all methods": {"on_each_member's_sign": {"agree": 3, "disagree": 0}, "on_each_pair's_order": {"agree": 3, "disagree": 0}}, "PBE0-D3(BJ) against ωB97M-V": {"on_each_member's_sign": {"agree": 3, "disagree": 0}, "on_each_pair's_order": {"agree": 3, "disagree": 0}, "mean_difference": 0.15, "mean_absolute_difference_as_percent_of_the_mean_size": 1.2, "mean_absolute_difference_in_changes_between_members_as_percent_of_their_mean_size": 12.4}, "r²SCAN-D4 against ωB97M-V": {"on_each_member's_sign": {"agree": 3, "disagree": 0}, "on_each_pair's_order": {"agree": 3, "disagree": 0}, "mean_difference": 0.15, "mean_absolute_difference_as_percent_of_the_mean_size": 1.2, "mean_absolute_difference_in_changes_between_members_as_percent_of_their_mean_size": 14.9}, "B2GP-PLYP-D3(BJ) against ωB97M-V": {"on_each_member's_sign": {"agree": 3, "disagree": 0}, "on_each_pair's_order": {"agree": 3, "disagree": 0}, "mean_difference": 0.2, "mean_absolute_difference_as_percent_of_the_mean_size": 1.7, "mean_absolute_difference_in_changes_between_members_as_percent_of_their_mean_size": 6.2}, "CCSD(T) against ωB97M-V": {"on_each_member's_sign": {"agree": 3, "disagree": 0}, "on_each_pair's_order": {"agree": 3, "disagree": 0}, "mean_difference": 0.17, "mean_absolute_difference_as_percent_of_the_mean_size": 1.4, "mean_absolute_difference_in_changes_between_members_as_percent_of_their_mean_size": 8.2}}}, {"quantity": "the threshold at 0 K of dissociative attachment, with the electron on what remains, in eV", "methods_and_checks": ["A threshold is the least energy that an electron has to bring for the parts at rest, with no barrier or resonance calculated, and a negative one means that the step gives out energy. Single points in PySCF, in a triple-zeta basis with diffuse functions (quadruple zeta for CCSD(T)), on ωB97X-D3(BJ) structures, with a shared spin–orbit shift and, unless the value is vertical, zero-point energy. A member may never have been made. Each ion has the lowest form that any start reached. Other isomers weren't searched for, and may lie lower. Thresholds of attachment aren't checked against measurements."], "members": [{"member": "e⁻ + Al(NCO) → Al⁻ + NCO", "ωB97M-V": 5.03, "PBE0-D3(BJ)": 4.68, "r²SCAN-D4": 4.56, "B2GP-PLYP-D3(BJ)": 5.08, "CCSD(T)": 4.86}, {"member": "e⁻ + AlCl(NCO) → AlCl⁻ + NCO", "ωB97M-V": 2.94, "PBE0-D3(BJ)": 2.98, "r²SCAN-D4": 3.07, "B2GP-PLYP-D3(BJ)": 3.2, "CCSD(T)": 2.99}, {"member": "e⁻ + AlCl2(NCO) → AlCl2⁻ + NCO", "ωB97M-V": 2.78, "PBE0-D3(BJ)": 2.8, "r²SCAN-D4": 2.9, "B2GP-PLYP-D3(BJ)": 3.02, "CCSD(T)": 2.87}], "agreement": {"margin": 0.05, "all methods": {"on_each_member's_sign": {"agree": 3, "disagree": 0}, "on_each_pair's_order": {"agree": 3, "disagree": 0}}, "PBE0-D3(BJ) against ωB97M-V": {"on_each_member's_sign": {"agree": 3, "disagree": 0}, "on_each_pair's_order": {"agree": 3, "disagree": 0}, "mean_difference": -0.0967, "mean_absolute_difference_as_percent_of_the_mean_size": 3.8, "mean_absolute_difference_in_changes_between_members_as_percent_of_their_mean_size": 17.3}, "r²SCAN-D4 against ωB97M-V": {"on_each_member's_sign": {"agree": 3, "disagree": 0}, "on_each_pair's_order": {"agree": 3, "disagree": 0}, "mean_difference": -0.0733, "mean_absolute_difference_as_percent_of_the_mean_size": 6.7, "mean_absolute_difference_in_changes_between_members_as_percent_of_their_mean_size": 26.7}, "B2GP-PLYP-D3(BJ) against ωB97M-V": {"on_each_member's_sign": {"agree": 3, "disagree": 0}, "on_each_pair's_order": {"agree": 3, "disagree": 0}, "mean_difference": 0.183, "mean_absolute_difference_as_percent_of_the_mean_size": 5.1, "mean_absolute_difference_in_changes_between_members_as_percent_of_their_mean_size": 9.3}, "CCSD(T) against ωB97M-V": {"on_each_member's_sign": {"agree": 3, "disagree": 0}, "on_each_pair's_order": {"agree": 3, "disagree": 0}, "mean_difference": -0.01, "mean_absolute_difference_as_percent_of_the_mean_size": 2.9, "mean_absolute_difference_in_changes_between_members_as_percent_of_their_mean_size": 11.6}}}]}